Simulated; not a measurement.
{"formula": "Cs4Na2ScGaF12", "space_group": "R-3m", "property": "electric field gradients and quadrupole couplings", "method": {"name": "r²SCAN", "program": "dft", "known_error": "In our tests on 74 crystals, 83 quadrupole couplings of various elements lay typically 10% from the measured ones, and within 25% four times in five, though small ones can be far off."}, "notes": ["The gradients are for atoms at rest. Vzz is the tensor's principal value of largest size. A coupling is the size of eQVzz/h, for the isotope's tabulated quadrupole moment Q (Stone, IAEA, INDC(NDS)-0833, 2021). A site's number counts its element's sites in the structure's order.", "The remaining notes are on the crystal's structure and ground state.", "The gap of a halide in r²SCAN is typically 25 to 35% too narrow, by our tests."], "structure": {"cell": {"a": 6.291, "c": 30.634}, "sites": [["Cs", "6c", 0, 0, 0.1288], ["Cs", "6c", 0, 0, 0.2808], ["Na", "6c", 0, 0, 0.405], ["Sc", "3a", 0, 0, 0], ["Ga", "3b", 0, 0, 0.5], ["F", "18h", 0.1404, 0.8596, 0.4629], ["F", "18h", 0.1525, 0.8475, 0.0377]], "relaxed_in": "r²SCAN", "starting_structure": "a calculated one from the Materials Project"}, "values": {"sites": {"Cs1": {"Vzz_1e21_V_per_m2": 1.38, "asymmetry": 0.0, "isotope": "133Cs", "quadrupole_coupling_size_MHz": 0.114, "highest_NQR_line_MHz": 0.024}, "Cs2": {"Vzz_1e21_V_per_m2": 2.54, "asymmetry": 0.0, "isotope": "133Cs", "quadrupole_coupling_size_MHz": 0.211, "highest_NQR_line_MHz": 0.045}, "Na": {"Vzz_1e21_V_per_m2": 0.0}, "Sc": {"Vzz_1e21_V_per_m2": 0.42, "asymmetry": 0.0, "isotope": "45Sc", "quadrupole_coupling_size_MHz": 2.26, "highest_NQR_line_MHz": 0.483}, "Ga": {"Vzz_1e21_V_per_m2": -0.99, "asymmetry": 0.0, "Vzz_axis": "along c", "isotope": "69Ga", "quadrupole_coupling_size_MHz": 4.11, "highest_NQR_line_MHz": 2.06}, "F1": {"Vzz_1e21_V_per_m2": 8.29, "asymmetry": 0.1}, "F2": {"Vzz_1e21_V_per_m2": 2.4, "asymmetry": 0.02}}}, "ground_state": {"method": "r²SCAN", "program": "dft", "energy_above_hull_meV_per_atom": 0, "magnetic_order": "none"}, "notes_on_the_results": {"notes": ["By Löwdin's projections, Ga's p orbital along the axis of Vzz holds 0.40 electrons, and the two across it 0.39 each on average. These counts move charge from anions to cations, so they compare only between sites with like neighbours, and to about 0.03 electron. In our tests an imbalance of under 0.2 electron followed the gradient poorly.", "At Na, Vzz is under 0.005 in size, and is counted as zero."]}, "run_times": {"this_property": ["r²SCAN single point with electric field gradients (20 atoms, 108 k-points): 27 s on 4 vCPUs (Intel Xeon).", "r²SCAN single point (20 atoms, 108 k-points): 20 s on 4 vCPUs (Intel Xeon).", "Together these used 3.1 vCPU-minutes."]}}